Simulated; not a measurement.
{"subject": "Segregation of O as an interstitial to the coincidence interface of B20 CoSi(001) with Ru(0001)", "series": ["Guests as interstitials at the coincidence interface of B20 CoSi(001) with Ru(0001), in which the guest changes", "O as an interstitial at the interfaces of CoSi (B20), in which the other material or the faces that meet changes"], "method": "Plane-wave PAW r²SCAN, at a cutoff of 540 eV, with no spin–orbit coupling, zero-point energy or entropy. The periodic cell has 180 sites and one guest for every 0.96 nm² of the interface, 9.8 Å from its images. Its size is fixed, and its second interface, whose atoms are held, is 13.6 Å away across the CoSi. The learned potential PET-MAD proposed forms at the interface from 66 starts. r²SCAN relaxed 6 of those forms, mostly the likeliest to be lowest. The perfect crystal, in a cell of 128 sites, was searched likewise. Throughout, the perfect crystal included, the guest is an added atom. It may prefer another sort of site, which isn't compared here. A guest beside a vacancy wasn't tried, and a large one may lie lower there. Nor was it tried on the sites of the Ru or inside that, where it may lie lower. Relaxations ran to 0.015 eV/Å, looser than the program's default, on 4 k-points with a Gaussian smearing of 0.25 eV. Each energy is a single point on 26 k-points, at a smearing of 0.15 eV, with a search for lower electronic states, extrapolated to no smearing. In those the program solves a few k-points and interpolates to the rest, which isn't its default, and the search's trials take a coarser mesh. The other cells' meshes are about as dense. The other methods are such single points on r²SCAN's lowest structures, scaled to their own volume of CoSi: PBEsol (510 eV, lengths × 1.0007) and RPBE (510 eV, lengths × 1.0174). Neighbours are an element's atoms up to 1.25 times as far as its nearest. A segregation energy is a form's energy less that of the guest's lowest form in the perfect crystal, so a negative one means that the interface binds it. Whether the guest would dissolve or precipitate isn't tested.", "known_errors": "In our tests on 6 cases at interfaces, twice the area moved the lowest segregation energy by 0.04 eV on average (8% of the mean size, and at most 0.11 eV), and the change in the work of separation by 0.07 eV on average (8% of the mean size, and at most 0.18 eV). Harder searches on other potentials found a form over 0.05 eV lower, in the bulk or at the interface, in none of 20 random cases, and on the faces in 4 of 20. None of those tests had a compound wire or SiO2. An added guest in a conducting compound has many forms. ", "lab_check": "Too few measurements could be compared to pass or fail our segregation energies at interfaces. Against the only one, a loosely measured enthalpy at Al's interface with Al₂O₃, r²SCAN bound the guest too weakly, by 57% of the measured size.", "clean_interface": {"method": "r²SCAN", "surface_cells_of_wire_and_partner": [5, 15], "angle_between_their_shortest_lattice_vectors_deg": 11.6, "wire_strain_percent": 0, "partner_principal_strains_percent": [2.5, -1.4], "wire_thickness_A": 13.6, "partner_thickness_A": 8.5, "wire_atoms_in_a_full_layer": 20, "wire_atoms_added_at_the_interface": 0, "wires_outer_layers": [{"atoms": 20, "spacing_from_the_partners_first_layer_A": 2.33}], "pairs_across_the_interface": {"Co-Ru": {"shortest_A": 2.32, "within_3.26_A": {"pairs_per_nm2": 27.1, "mean_A": 2.82}}, "Si-Ru": {"shortest_A": 2.28, "within_3.08_A": {"pairs_per_nm2": 25.0, "mean_A": 2.67}}}, "work_of_separation_J_m2": 3.57, "work_of_parting_one_layer_within_the_wire_J_m2": 3.4, "doubts": ["Some of these results are doubtful; see the notes after them."], "found_by": "learned potentials' searches over translations and the number of the wire's formula units, with the lowest forms relaxed in r²SCAN. The orientation and termination were chosen, and the interface was kept sharp.", "notes_on_the_results": {"doubts": ["It has an electronic state 0.23 eV a cell below the one in which it was relaxed."]}}, "doubts": ["Some of these results are doubtful; see the notes after them."], "in_the_perfect_crystal": [{"form": "interstitial", "r²SCAN": {"nearest_site_of_the_clean_cell_A": 1.38, "guest_to_neighbours_A": {"Si": [1.7, 1.72], "Co": [1.83, 1.87]}, "guest_Voronoi_volume_A3": 7.9, "largest_move_of_the_host_A": 0.35, "guest_Bader_charge_e": -1.62}}, {"form": "interstitial", "r²SCAN": {"nearest_site_of_the_clean_cell_A": 1.24, "guest_to_neighbours_A": {"Si": [1.66, 1.89], "Co": [1.83, 1.94]}, "guest_Voronoi_volume_A3": 7.8, "largest_move_of_the_host_A": 0.46, "guest_Bader_charge_e": -1.56, "above_the_lowest_eV": 1.09}}], "at_the_interface": [{"form": "interstitial, 0.9 Å from the plane", "such_places_per_nm2": 1.04, "r²SCAN": {"nearest_site_of_the_clean_cell_A": 1.35, "guest_to_neighbours_A": {"Si": [1.71, 1.79], "Co": [1.85], "Ru": [2.13]}, "guest_Voronoi_volume_A3": 9.7, "largest_move_of_the_host_A": 0.4, "guest_Bader_charge_e": -1.56, "segregation_energy_eV": -1.85}}, {"form": "interstitial, 0.8 Å from the plane", "such_places_per_nm2": 1.04, "r²SCAN": {"nearest_site_of_the_clean_cell_A": 1.41, "guest_to_neighbours_A": {"Si": [1.67], "Co": [1.85, 1.93], "Ru": [2.12]}, "guest_Voronoi_volume_A3": 9.5, "largest_move_of_the_host_A": 0.41, "guest_Bader_charge_e": -1.38, "segregation_energy_eV": -1.56}}, {"form": "interstitial, 0.9 Å from the plane", "such_places_per_nm2": 1.04, "r²SCAN": {"nearest_site_of_the_clean_cell_A": 1.45, "guest_to_neighbours_A": {"Si": [1.71, 1.75], "Co": [1.85], "Ru": [2.12]}, "guest_Voronoi_volume_A3": 9.5, "largest_move_of_the_host_A": 0.65, "guest_Bader_charge_e": -1.59, "segregation_energy_eV": -1.53}}, {"form": "interstitial, on the plane", "such_places_per_nm2": 1.04, "r²SCAN": {"nearest_site_of_the_clean_cell_A": 1.74, "guest_to_neighbours_A": {"Co": [1.94], "Ru": [1.96, 1.99, 1.99], "Si": [2.58, 2.64, 2.74, 3.17]}, "guest_Voronoi_volume_A3": 9.9, "largest_move_of_the_host_A": 0.41, "guest_Bader_charge_e": -0.99, "segregation_energy_eV": -1.2}}, {"form": "interstitial, on the plane", "such_places_per_nm2": 1.04, "r²SCAN": {"nearest_site_of_the_clean_cell_A": 1.5, "guest_to_neighbours_A": {"Si": [1.84], "Ru": [1.98, 2.02, 2.08], "Co": [2.23, 2.65]}, "guest_Voronoi_volume_A3": 9.4, "largest_move_of_the_host_A": 0.36, "guest_Bader_charge_e": -1.23, "segregation_energy_eV": -1.18}}, {"form": "interstitial, 0.8 Å from the plane", "such_places_per_nm2": 1.04, "r²SCAN": {"nearest_site_of_the_clean_cell_A": 1.33, "guest_to_neighbours_A": {"Si": [1.69], "Co": [1.87, 1.91], "Ru": [2.04]}, "guest_Voronoi_volume_A3": 9.2, "largest_move_of_the_host_A": 0.41, "guest_Bader_charge_e": -1.4, "segregation_energy_eV": -1.16}}], "lowest_form": {"segregation_energy_eV": {"r²SCAN": -1.85, "PBEsol": -1.87, "RPBE": -1.8}, "agreement": "The methods agree on the sign. In r²SCAN, PBEsol and RPBE the interface binds the guest. They span 0.07 eV, or 4% of the largest."}, "cohesion": {"method": "The cell is parted between its two materials by 13 Å of vacuum, with a dipole correction, and relaxed. The change in the work of separation is the guest's energy on the faces less that in its lowest form at the interface (Rice and Wang's measure), so a positive one strengthens it and a negative one embrittles it. This is ideal brittle parting, with no plasticity, and it matters only as far as the guest gathers there. r²SCAN relaxed 6 of the potential's forms on the faces. The two materials stay joined at the cell's second interface.", "lab_check": "This sort missed its lab check, of the sign of a guest's effect on adhesion. With the guest in the lowest form that counted on either face, r²SCAN (in some cases r²SCAN+rVV10) had the right sign in 12 of 13 cases where it lowers a measured adhesion, and in 6 of 11 where it raises one (3 of 11 before we found values on oxides' faces unsound, and stopped counting them). With the guest kept on the wire's face those were 9 of 13 and 9 of 11. Most of the measurements are loose, and a bare face can be far more reactive than a real one.", "doubts": ["Some of these results are doubtful; see the notes after them."], "with_the_guest_on_the_face_of_the_wire": {"form": "added, 1.0 Å beyond the outermost plane of the face of CoSi", "r²SCAN": {"guest_to_neighbours_A": {"Si": [1.73, 1.83], "Co": [2.0]}, "largest_move_of_the_host_A": 0.33, "guest_Bader_charge_e": -1.57, "change_in_work_function_eV": 0.1, "segregation_energy_eV": -4.1}, "change_in_work_of_separation_eV_per_guest": {"r²SCAN": -2.26, "PBEsol": -2.17, "RPBE": -2.18}, "at_this_coverage": {"r²SCAN": {"J_m2": -0.38, "percent_of_the_clean_work": -10.6}}, "agreement": "The methods agree on the sign. In r²SCAN, PBEsol and RPBE it lowers the work of this parting, which isn't the easiest. They span 0.09 eV, or 4% of the largest."}, "with_the_guest_on_the_face_of_the_other_material": {"form": "added, 1.1 Å beyond the outermost plane of the face of Ru", "r²SCAN": {"guest_to_neighbours_A": {"Ru": [1.98, 1.99, 1.99]}, "largest_move_of_the_host_A": 0.12, "guest_Bader_charge_e": -0.92, "change_in_work_function_eV": 0.07, "segregation_energy_eV": -4.2}, "change_in_work_of_separation_eV_per_guest": {"r²SCAN": -2.36, "PBEsol": -2.49, "RPBE": -2.34}, "at_this_coverage": {"r²SCAN": {"J_m2": -0.39, "percent_of_the_clean_work": -11.0}}, "agreement": "The methods agree on the sign. In r²SCAN, PBEsol and RPBE it lowers the work of separation of the interface. They span 0.15 eV, or 6% of the largest."}, "notes_on_the_results": {"doubts": ["In r²SCAN and RPBE, on the faces, the cell without the guest is magnetic, which may be an artefact.", "The clean CoSi parts more easily within itself, so this isn't where the joint would break, and its own atoms may also gain by staying on the other face."]}}, "structure": {"about": "The lowest form at the interface, relaxed in r²SCAN, in Å, from the guest outwards. The interface is normal to z.", "cell": [[8.764, 4.382, 0.0], [-4.382, 8.764, 0.0], [-0.445, -0.532, 22.014]], "atoms": "O 0.00 0.00 0.00; Si 1.56 0.70 0.08; Si -0.32 -1.76 -0.08; Co -1.35 0.65 -1.08; Ru 0.21 0.37 2.09; Co 2.10 -1.68 -0.18; Co 1.07 1.53 -2.27; Si -0.30 2.81 -0.89; Si 1.86 -0.72 -2.26; Ru -1.74 -1.34 2.08; Co -2.57 -1.73 -0.11; Ru 0.91 -2.23 1.96; Co -0.24 -0.66 -3.19; Ru -2.28 1.27 1.98; Co 1.86 2.89 -0.14; Si -3.38 0.64 -0.09; Si -2.49 -0.80 -2.26; Ru -0.29 3.01 1.70; Ru 2.92 -0.48 1.87; Co 3.38 0.47 -1.00; Si -1.11 1.47 -3.12; Co -2.41 2.76 -0.12; Co 0.99 -2.84 -2.20; Ru 2.35 2.11 2.06; Si 1.10 -3.79 -0.06; Co -1.10 -3.82 -0.99; Ru -1.26 0.14 4.14; Co -3.38 1.54 -2.24; Ru 1.41 -0.73 4.04; Si -1.10 -2.89 -3.07; Ru -1.14 -4.00 1.78; Ru 0.78 1.92 4.03; Si 4.21 -1.63 -0.69; Si 1.08 0.64 -4.47; Ru -4.37 -0.56 1.67; Si 3.27 1.44 -3.10; Si 1.90 3.67 -2.31; Ru -0.65 -2.54 4.02; Co -0.25 3.71 -3.18; Ru 3.49 -3.07 1.74; Si 4.04 2.79 -0.75; Co -3.37 -2.92 -2.23; Si -2.50 3.66 -2.30; Si 0.89 4.96 -0.15; Co 1.94 -1.61 -4.42; Co 3.20 -3.82 -1.03; Si -3.19 -3.97 -0.10; Ru -1.78 2.75 4.06; Ru -2.89 3.88 2.02; Co 4.16 -0.69 -3.18; Ru -3.85 -3.08 1.95; Co -2.45 -1.62 -4.42; Si 3.25 -2.90 -3.09; Ru 3.45 0.99 4.10; Ru 1.87 4.76 1.91; Si -4.60 2.84 -0.77; Ru -3.34 -1.59 4.05; Co -1.18 0.58 -5.34; Si -0.30 -1.56 -5.29; Co 1.95 2.78 -4.43; Si -3.31 0.63 -4.46; Ru 1.99 -3.36 4.03; Co -4.62 -0.69 -3.14; Co -5.54 0.55 -0.94; Ru -3.90 1.00 3.98; Ru -4.96 2.16 1.79; Co -2.45 2.78 -4.43; Ru 3.97 -1.64 4.00; Si 1.06 -3.73 -4.46; Co -0.24 -5.06 -3.16; Ru 0.20 4.50 3.94; Si -0.31 2.82 -5.30; Ru 5.52 -1.33 1.97; Si -2.47 -5.13 -2.31; Ru 2.88 3.63 4.06; Ru 0.38 0.44 6.17; Co 3.21 0.57 -5.34; Co 1.01 5.89 -2.27; Ru -2.72 -4.22 3.97; Si -5.51 1.45 -3.06; Ru -0.11 -5.15 3.95; Ru -1.77 -1.37 6.11; Ru 0.88 -2.16 6.09; Co -2.34 -6.10 -0.19; Co -1.17 -3.80 -5.33; Si -3.30 -3.76 -4.48; Ru -2.38 1.32 6.15; Si 1.07 5.02 -4.48; Co 1.02 1.49 -6.60; Ru 2.94 -0.49 6.17; Si 4.08 -1.57 -5.29; Ru -0.27 3.05 6.16; Ru 2.32 2.17 6.16; Si 1.89 -0.75 -6.66; Si -2.49 -0.76 -6.65; Si 4.09 2.81 -5.28; Co 3.20 -3.80 -5.34; Co 1.02 -2.89 -6.62; Ru -1.17 -3.99 6.10; Ru -4.35 -0.42 6.16; Co -3.37 1.49 -6.60; Co -0.25 -0.71 -7.52; Si -4.68 2.82 -5.29; Si -1.12 1.44 -7.46; Ru 3.54 -3.12 6.09; Co -5.55 0.57 -5.33; Ru -2.91 3.92 6.06; Si 1.89 3.64 -6.66; Ru -3.75 -3.08 6.14; Ru -6.50 1.90 3.99; Co 6.34 -1.62 -4.43; Co -3.36 -2.90 -6.61; Ru 1.73 4.83 6.09; Si -2.50 3.64 -6.66; Si -1.11 -2.96 -7.48; Ru -4.95 2.16 6.14; Ru -1.20 0.11 8.12; Si 3.27 1.44 -7.45; Ru 5.57 -1.31 6.06; Co -0.25 3.69 -7.52; Ru -0.64 -2.45 8.14; Ru 1.33 -0.72 8.45; Co 4.14 -0.71 -7.52; Ru 0.80 1.93 8.38; Si 3.26 -2.94 -7.48; Si -2.48 -5.14 -6.66; Co -4.63 -0.71 -7.51; Ru -1.90 2.82 8.19; Co 1.02 5.87 -6.62; Si 1.06 0.61 -8.83; Ru 1.88 -3.34 8.12; Ru 3.48 1.11 8.22; Ru -3.31 -1.58 8.25; Co -0.25 -5.09 -7.53; Co 1.94 -1.64 -8.80; Ru 4.09 -1.69 8.13; Co -2.41 -1.65 -8.78; Ru -3.87 1.04 8.45; Ru 2.79 3.69 8.14; Si -5.51 1.43 -7.47; Co 1.96 2.75 -8.76; Ru 0.19 4.55 8.25; Si -3.30 0.60 -8.82; Co -2.42 2.76 -8.76; Ru -0.01 -5.04 8.12; Si 1.08 -3.79 -8.89; Ru -2.75 -4.24 8.33; Co -1.17 0.57 -9.67; Si -0.28 -1.60 -9.66; Si -0.30 2.82 -9.62; Co 3.19 0.57 -9.63; Si -3.29 -3.80 -8.87; Si 1.08 4.98 -8.89; Co -0.67 -1.20 10.25; Si -1.63 1.04 10.21; Co -1.16 -3.85 -9.73; Si 4.10 -1.58 -9.67; Ru -6.55 1.93 8.22; Si 2.66 0.99 10.34; Co -0.65 3.16 10.29; Si 4.11 2.77 -9.62; Si -1.53 -3.42 10.18; Co 3.60 -1.08 10.26; Co 6.33 -1.65 -8.79; Co -1.18 4.96 -9.72; Si -4.69 2.77 -9.63; Co 1.00 1.52 -10.93; Si 1.45 -1.29 10.95; Si 2.94 -3.40 10.17; Si 1.51 3.16 10.68; Co 3.22 4.90 -9.71; Si -2.86 -1.29 10.90; Co -3.31 1.50 -10.88; Co -4.99 -1.32 10.26; Co 0.62 -3.44 10.95; Si -2.90 3.12 10.71; Co -0.71 -5.71 10.23; Si -5.84 0.85 10.19; Co -3.29 -2.90 -10.97; Co 0.65 5.39 11.00; Si -2.93 -5.63 10.65"}, "notes_on_the_results": {"doubts": ["r²SCAN gives CoSi moments here that are probably that functional's error, and which have moved its values at such interfaces by up to about 30%. So the other methods are the better guide.", "In r²SCAN, in the perfect crystal, the final single point has forces of up to 0.46 eV/Å, so the form may lie somewhat lower.", "In r²SCAN, at the interface, the cell without the guest is magnetic, which may be an artefact."]}, "run_times": ["relaxations with the learned potential PET-MAD, which propose the guest's sites, 4 runs (128 to 180 atoms): 234 to 819 s each on 16 vCPUs (AMD EPYC).", "r²SCAN relaxation, 4 runs (128 to 129 atoms): 108 to 487 s each on 8 vCPUs (AMD EPYC, Intel Xeon).", "r²SCAN single point, with a search for lower electronic states, in the DFT code, 2 runs (128 to 129 atoms): 33 to 55 s each on one H200.", "r²SCAN single point, with a search for lower electronic states, in the DFT code, 4 runs (129 to 181 atoms): 67 to 104 s each on one H100.", "PBEsol stresses of the perfect crystal, for its lattice, in the DFT code (8 atoms): 11 s on 16 vCPUs (AMD EPYC).", "PBEsol single point, with a search for lower electronic states, in the DFT code, 2 runs (128 to 129 atoms): 22 to 33 s each on one H200.", "RPBE stresses of the perfect crystal, for its lattice, in the DFT code (8 atoms): 11 s on 16 vCPUs (AMD EPYC).", "RPBE single point, with a search for lower electronic states, in the DFT code, 6 runs (128 to 181 atoms): 27 to 83 s each on one H100.", "r²SCAN relaxation, 10 runs (180 to 181 atoms): 245 to 1,289 s each on 16 vCPUs (AMD EPYC, Intel Xeon).", "r²SCAN single point, with a search for lower electronic states, in the DFT code, in which at least one calculation stopped for want of memory (180 atoms): 8,462 s on 16 vCPUs (AMD EPYC).", "r²SCAN single point, with a search for lower electronic states, in the DFT code, 8 runs (180 to 181 atoms): 1,570 to 6,692 s each on 32 vCPUs (AMD EPYC, Intel Xeon).", "PBEsol single point, with a search for lower electronic states, in the DFT code, 2 runs (180 to 181 atoms): 396 to 448 s each on 32 vCPUs (AMD EPYC, Intel Xeon).", "RPBE single point, with a search for lower electronic states, in the DFT code, 2 runs (180 to 181 atoms): 452 to 970 s each on 32 vCPUs (Intel Xeon).", "r²SCAN relaxation, in which at least one calculation stopped for want of memory, 3 runs: 969 to 5,710 s each on 16 vCPUs (AMD EPYC, Intel Xeon).", "r²SCAN relaxation, 2 runs (181 atoms): 1,097 to 1,175 s each on 32 vCPUs (AMD EPYC 9755, Intel Xeon).", "r²SCAN relaxation, 5 runs (180 to 181 atoms): 39 to 82 s each on one H100.", "PBEsol single point, with a search for lower electronic states, in the DFT code, 4 runs (180 to 181 atoms): 46 to 64 s each on one H100."]}